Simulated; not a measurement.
{"step": "Si2H6* → 2 SiH3*", "face": "tetragonal MoSi₂(112)", "about": "Part of a network of reactions for the thermal atomic layer deposition of MoSi2 on itself. The slab was cut from the crystal at rev-vdW-DF2's lattice (a = 3.215, c = 7.867 Å), and is 8.3 Å thick, with its lowest 57% of atoms held and Si outermost. In rev-vdW-DF2 it had the lowest surface energy of 19 endings of 9 low-index faces that aren't polar, each in its smallest cell, at chemical potentials midway between those of the film's equilibria with its two neighbouring solids. In rev-vdW-DF2's tests of this slab with Cl, CO and an adatom, a finer k-mesh than the energies' moved an energy of adsorption by up to 0.02 eV (1.8%), a wider cell (where the site was the same) by 0.03 eV (2.3%), and more held layers by 0.09 eV (7.4%), where the percentages are of those energies' mean size. Its outer atoms shift off their symmetric places, in patterns that lie within 0.02 eV a cell of one another. The film is taken to be this form of the crystal, though it may grow in another, or be amorphous.", "method": "Plane-wave PAW DFT in our DFT code. rev-vdW-DF2 made the structures and vibrations, from starts that learned potentials proposed, and r²SCAN+rVV10, optB88-vdW and RPBE are single points on those structures. optB88-vdW is close kin to rev-vdW-DF2, so their agreement shows little, and RPBE has no dispersion, so it binds large fragments too weakly. A star marks what is adsorbed. Each fragment is alone in its cell on a clean face, where a film that grows is crowded and rough. Energies are electronic, with no zero-point energy unless they say so. The slab is Mo24Si60, with its lowest 48 atoms held, in a cell of 1.24 nm² by 25 Å, with a dipole correction. Its k-mesh is 2×2 shifted for structures and 3×3 for energies, which are extrapolated from a Gaussian smearing of 0.2 eV. Each energy had a search for lower electronic states. rev-vdW-DF2's also tested for a magnet, and the other methods have spin only where it found one. Wavenumbers are with the slab held still, so by the reduced mass the stretch of a bond to one of its atoms is too low, by up to about half where that atom is much the lighter. Reactants and products are each at their lowest found, and apart, from runs that aren't among those timed here. For a metal complex that any cycle doses, a whole silane, H2, O2, O3 and N2O, that is only among the forms in which it lands from the gas. Free molecules and solids were relaxed in rev-vdW-DF2 too, in cells and meshes of their own, and each method has one cutoff for them and the slab. Atoms count as bonded within 1.22 times the sum of their covalent radii plus 0.1 Å, and hollows of different stacking aren't told apart.", "search": "The learned potential PET-MAD began 18 scans and 40 guesses with the bonds half made, and refined the lowest, which it also tried at 24 other places. Another learned potential climbed from 32 copies of the lowest tops. DFT tried 2 of the lowest paths, and a lower one may exist. Moves between sites and conformers are taken to be faster than the step. One calculator jumped between all these structures, which is the likely cause of any warning on its trajectory's energy.", "known_errors": ["Against 15 barriers of small molecules on Ru, Rh, Ir and NiAl, derived from measurements (three are those of functionals that match molecular beams, one of them RPBE), the mean absolute error was 0.41 eV (46% of the mean size) in rev-vdW-DF2, 0.50 (55%) in r²SCAN+rVV10, 0.35 (39%) in optB88-vdW and 0.16 (18%) in RPBE. On average rev-vdW-DF2 put the 7 from the gas 0.56 eV (77%) too low, the 5 splittings on the surface 0.29 eV (31%) too low and the 3 recombinations 0.28 eV (22%) too high. In rev-vdW-DF2, 29 differences between them of over 0.2 eV (0.87 on average) were 58% off, and 86% had the right sign. So rev-vdW-DF2 missed our pass mark (0.2 eV and 25%, with differences under 50% off and 85% right in sign). RPBE met it. Trends between faces are barely tested. No measured case had a halogen, a precursor or a large ligand, or was on Mo or a silicide.", "A random 162 steps were searched again on PET-MAD alone, about three times as hard and from another seed. In rev-vdW-DF2 its top was over 0.1 eV lower (about 14% of a typical barrier) in 24, and that much higher in 11. Only 10 of the lower ones were converged saddles that lead to the products, and those were at most 0.5 eV lower.", "As a test of the program alone, VASP made r²SCAN+rVV10 single points on the same structures for 1099 steps of smaller fragments without spin. Its barriers differed from our DFT code's by a mean 0.004 eV (0.6% of their mean size), and by at most 0.03."], "outcome": "The top is a saddle that was converged on DFT's forces, with a negative curvature along its mode. DFT relaxations from its two sides gave the structures before and after it. Those could stop at 0.05 eV/Å, so either may be a shelf and no true minimum. It's the highest point of a path of several stages, not all of which DFT followed.", "top_above_the_reactants_eV": {"rev-vdW-DF2": 0.57, "r²SCAN+rVV10": 0.52, "optB88-vdW": 0.67, "RPBE": 0.73, "range": "0.21 eV, 34% of their mean size (0.15 eV without RPBE)"}, "top_above_the_free_molecule_eV": {"rev-vdW-DF2": 0.18, "r²SCAN+rVV10": 0.14, "optB88-vdW": 0.2, "RPBE": 0.94, "range": "0.80 eV, 219% of their mean size (0.06 eV without RPBE)", "signs": "agree"}, "reaction_energy_eV": {"rev-vdW-DF2": -1.29, "r²SCAN+rVV10": -1.45, "optB88-vdW": -1.28, "RPBE": -1.35, "range": "0.17 eV, 13% of their mean size (0.17 eV without RPBE)", "signs": "agree"}, "rates": {"about": "By transition-state theory, at kT/h over the highest in free energy of the top and the two sides, with no tunnelling, diffusion or count of equivalent paths. Where two fragments meet, a constant is per site, and is to be multiplied by both coverages. The adsorbate's atoms vibrate harmonically on a rigid slab, with imaginary modes and those under 50 cm⁻¹ raised to that, which understates the entropy of what is loosely bound.", "°C": [200, 300, 400], "forward": {"rev-vdW-DF2_zero_point_change_to_the_top_eV": -0.03, "rev-vdW-DF2_prefactor_over_the_top_at_300_°C_per_s": "6.1e+11", "log10_rate_constant_per_s": {"rev-vdW-DF2": [6.0, 7.0, 7.7], "r²SCAN+rVV10": [6.5, 7.4, 8.1], "optB88-vdW": [5.0, 6.2, 7.0], "RPBE": [4.2, 5.6, 6.5], "range": [2.3, 1.8, 1.6], "range_without_RPBE": [1.5, 1.2, 1.1]}}, "backward": {"rev-vdW-DF2_zero_point_change_to_the_top_eV": -0.02, "rev-vdW-DF2_prefactor_over_the_top_at_300_°C_per_s": "8.7e+11", "log10_rate_constant_per_s": {"rev-vdW-DF2": [-7.6, -4.2, -1.8], "r²SCAN+rVV10": [-8.8, -5.2, -2.6], "optB88-vdW": [-8.5, -5.0, -2.4], "RPBE": [-10.0, -6.2, -3.5], "range": [2.4, 2.0, 1.7], "range_without_RPBE": [1.2, 1.0, 0.8]}}, "from_the_gas": {"about": "Of an ideal gas that is trapped at every collision, and then either leaves or takes this step, on 15 sites a nm².", "collisions_per_site_and_s_at_10_Pa": [10000.0, 9300.0, 8600.0], "log10_chance_per_collision": {"rev-vdW-DF2": [-5.4, -5.0, -4.6], "r²SCAN+rVV10": [-5.1, -4.6, -4.3], "optB88-vdW": [-5.7, -5.2, -4.8], "RPBE": [-13.6, -11.7, -10.3], "range": [8.5, 7.1, 6.0], "range_without_RPBE": [0.6, 0.6, 0.5]}}}, "in_rev-vdW-DF2": {"apart": {"Si2H6*": "no bond to the slab", "SiH3*": "Si to 1 Si"}, "along_the_path": {"before": {"eV_against_the_top_on_the_structures_mesh": -0.61, "parting_Si1–Si5_Å": 2.35, "bonded": "no bond to the slab"}, "top": {"eV_against_the_top_on_the_structures_mesh": 0.0, "parting_Si1–Si5_Å": 2.58, "bonded": "Si to 1 Si (×2)"}, "after": {"eV_against_the_top_on_the_structures_mesh": -0.42, "parting_Si1–Si5_Å": 3.17, "bonded": "Si to 1 Si (×2)"}}, "at_the_top": {"bonds_to_the_slab_Å": {"Si1–Si(s)": [2.58], "Si5–Si(s)": [2.81]}, "own_bonds_Å": {"Si1–H2": 1.5, "Si1–H3": 1.5, "Si1–H4": 1.5, "Si1–Si5": 2.58, "Si5–H6": 1.5, "Si5–H7": 1.49, "Si5–H8": 1.5}, "bader_charge_e": 0.05, "bader_charges_e": {"Si1": 1.9, "H2": -0.63, "H3": -0.64, "H4": -0.62, "Si5": 1.95, "H6": -0.64, "H7": -0.64, "H8": -0.63}, "work_function_eV": {"clean": 4.58, "with_it": 4.39}, "largest_move_of_a_slab_atom_Å": 0.16, "wavenumbers_cm-1": "172i 52 57 70 119 195 245 306 423 438 464 503 764 810 845 871 922 929 2038 2084 2098 2111 2138 2149", "structure_Å": "Si1 0.00 0.00 2.38; H2 1.23 0.66 2.92; H3 -0.87 -0.52 3.49; H4 -0.82 1.04 1.67; Si5 1.26 -2.25 2.45; H6 2.67 -2.34 1.97; H7 0.48 -3.52 2.36; H8 1.32 -1.86 3.90; Si(s) 0.37 -1.08 0.06"}}, "notes": ["Si2H6* is taken as it lands from the gas, with no full bond from its Si to the slab. A form with one may be much lower, and may be the one in which it lands on another face.", "In RPBE the reactant lies above the free molecule at this structure, so that method's rates here mean little."], "run_times": ["a search for a fragment's poses with the learned potential PET-MAD (92 atoms): 175 s on 16 vCPUs (AMD EPYC).", "a search for a step's saddles with the learned potential PET-MAD (92 atoms): 747 s on 16 vCPUs (AMD EPYC).", "rev-vdW-DF2 search for a saddle and its ends in our DFT code, with the learned potential PET-MAD choosing the steps (92 atoms): 3,675 s on 16 vCPUs (AMD EPYC).", "rev-vdW-DF2 relaxation of a slab in our DFT code (84 atoms): 23 s on 16 vCPUs (AMD EPYC).", "rev-vdW-DF2 single point on a slab in our DFT code, with a search for lower electronic states, 3 runs (84 to 92 atoms): 16 to 186 s each on 16 vCPUs (AMD EPYC).", "r²SCAN+rVV10 single point on a slab in our DFT code, with a search for lower electronic states, 2 runs (84 to 92 atoms): 84 to 92 s each on 16 vCPUs (AMD EPYC).", "optB88-vdW single point on a slab in our DFT code, with a search for lower electronic states, 2 runs (84 to 92 atoms): 28 to 29 s each on 16 vCPUs (AMD EPYC).", "RPBE single point on a slab in our DFT code, with a search for lower electronic states, 2 runs (84 to 92 atoms): 27 to 41 s each on 16 vCPUs (AMD EPYC).", "searches for saddles and their ends with a learned potential, and not DFT (92 atoms): 16 s on one shared H100.", "rev-vdW-DF2 force constants of an adsorbate by finite differences in our DFT code, 2 runs (92 atoms): 213 to 218 s each on 16 vCPUs (AMD EPYC)."]}